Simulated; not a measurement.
{"formula": "KNa3MoO5", "space_group": "C2/m", "property": "effective masses", "method": {"name": "r²SCAN without spin–orbit coupling or phonons, as the bare bands' conductivity masses, averaged over each edge's carriers at 300 K", "program": "The DFT code and BoltzTraP2 26.3.1"}, "notes": ["A carrier's mass is the harmonic mean over directions.", "The distance to the next band is the least at one k-point, among the states within 0.1 eV of the edge.", "Values are capped at 50 mₑ. A heavier mass is only rough, and the interpolation's noise can make it far too light.", "Coordinates of k are in the reciprocal axes of the conventional cell.", "The remaining notes are on the crystal's structure and ground state.", "In a wide-gap oxide of Ti, V, Nb, Ta, Mo or W, the gap in r²SCAN is typically 0 to 15% below the measured edge of absorption, by our tests."], "caution": "Some of these results are doubtful; see the notes after them.", "values": {"electron_mass_mₑ": 5.8, "electron_masses_by_direction_mₑ": {"along a": 2.3, "along b": 13, "normal to the ab plane": "over 50"}, "electron_density_of_states_mass_mₑ": 9.8, "effective_density_of_conduction_states_at_300_K_per_cm3": 7.7e+20, "conduction_bottom_at": "zone-boundary point k = (0, 0, 0.5)", "distance_to_the_next_conduction_band_eV": 0.01, "hole_mass_mₑ": 8.0, "hole_masses_by_direction_mₑ": {"along a": 3.1, "along b": 24, "normal to the ab plane": "over 50"}, "hole_density_of_states_mass_mₑ": 9.6, "effective_density_of_valence_states_at_300_K_per_cm3": 7.5e+20, "valence_top_at": "zone-boundary point k = (0, 0, 0.5)", "distance_to_the_next_valence_band_eV": 0.01}, "structure": {"cell": {"a": 8.934, "b": 7.439, "c": 9.015, "beta": 104.07}, "sites": [["K", "4g", 0, 0.2493, 0], ["Na", "4i", 0.3099, 0, 0.2275], ["Na", "8j", 0.097, 0.2455, 0.3875], ["Mo", "4i", 0.1913, 0, 0.7595], ["O", "4i", 0.0222, 0, 0.242], ["O", "4i", 0.2451, 0, 0.9659], ["O", "4i", 0.4023, 0, 0.7507], ["O", "8j", 0.1644, 0.2178, 0.6562]], "relaxed_in": "r²SCAN", "starting_structure": "a calculated one from the Open Quantum Materials Database"}, "ground_state": {"method": "r²SCAN", "program": "dft", "energy_above_hull_meV_per_atom": 0, "magnetic_order": "none"}, "notes_on_the_results": {"notes": ["Electrons, whose edge lies at the zone-boundary point k = (0, 0, 0.5): 2.33 mₑ along a, 12.7 along b and 93 normal to the ab plane, with a harmonic mean of 5.78. Their density-of-states mass, with all bands and valleys, is 9.80 mₑ. At the edge's own wavevector, the next band lies 0.03 eV higher. Among the states within 0.1 eV of the edge, that vertical distance falls to about 0.01 eV.", "Holes, whose edge lies at the zone-boundary point k = (0, 0, 0.5): 3.15 mₑ along a, 23.9 along b and 60 normal to the ab plane, with a harmonic mean of 7.98. Their density-of-states mass, with all bands and valleys, is 9.59 mₑ. At the edge's own wavevector, the next band lies 0.10 eV lower. Among the states within 0.1 eV of the edge, that vertical distance falls to about 0.01 eV."], "on_the_method": {"known_error": "We have no test on bands as narrow as its electrons' and holes', whose masses depend strongly on the functional, and whose real carriers often hop as small polarons."}}, "run_times": {"this_property": ["r²SCAN single point with band energies, 5 runs (20 atoms, 30 k-points): from 10 s (bands at 55 k-points) to 49 s (bands at 320 k-points) on 16 vCPUs (Intel Xeon), summing to 2.0 min.", "BoltzTraP2, band interpolation and Boltzmann transport (20 atoms, 11 bands, 475 irreducible k-points): 6 s on 4 vCPUs (AMD EPYC).", "Together these used 32 vCPU-minutes."]}}